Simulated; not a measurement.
{"formula": "NiCu", "space_group": "Pmmn", "property": "relaxed structure and formation energy", "method": {"name": "r²SCAN", "program": "dft", "known_error": "On magnetic metals in our tests, it missed measured formation enthalpies by 0.08 eV per atom and volumes by 2% on average. Its competing phases and elements may have used one too. Put on one zero, their energies agreed within 0.13 meV per atom in nine of ten, but about one magnetic run in fifty ended in another state."}, "notes": ["A learned potential took the relaxation's first steps, and DFT finished it. No distortion of lower symmetry was looked for, except any that an order of spins or orbitals brings, so the crystal may be unstable against one.", "The hull is built from a list of measured and predicted phases of these elements, in the same method. Most of those were relaxed by a learned potential and then loosely by DFT, which in a few left the potential's cell as it was.", "In our tests the cohesive energies of 22 transition metals missed by 0.4 eV per atom on average, and a compound carries its elements' errors in proportion.", "The states at the Fermi level are averaged over about 0.1 eV.", "The formation energy is relative to ferromagnetic fcc Ni and fcc Cu.", "r²SCAN can give a metal moments that are too large, or that the real one lacks, and can choose the wrong order."], "caution": "Some of these results are doubtful; see the notes after them.", "values": {"formation_energy_eV_per_atom": 0.062, "energy_above_hull_meV_per_atom": 62, "cohesive_energy_eV_per_atom": 4.21, "band_gap_eV": 0.0, "states_at_fermi_level_per_eV_per_atom": 0.9, "unenhanced_sommerfeld_coefficient_mJ_per_K2_per_mol_of_atoms": 2.11, "density_g_per_cm3": 9.29, "volume_Å3_per_atom": 10.92, "magnetic_order": "ferromagnetic", "kind_of_order_is_decided_in_this_method": false, "net_moment_μB_per_formula_unit": 0.46, "dimensions_of_bonding": 3, "is_polar": false, "nearest_neighbours_Å": {"Ni–Cu": 2.46}, "neighbours": {"Ni": "6 Cu (2 at 2.46, 2 at 2.51 and 2 at 2.53 Å) and 6 Ni (4 at 2.47 and 2 at 2.48 Å) [anticuboctahedron]", "Cu": "6 Ni (2 at 2.46, 2 at 2.51 and 2 at 2.53 Å) and 6 Cu at 2.48 Å [anticuboctahedron]"}, "lowest_mixture_of_other_formulas": [{"formula": "Cu", "share_of_atoms": 0.5}, {"formula": "Ni", "share_of_atoms": 0.5}], "energy_above_that_mixture_meV_per_atom": 62}, "structure": {"origin_choice": 2, "cell": {"a": 2.483, "b": 4.08, "c": 4.314}, "sites": [["Ni", "2a", 0.25, 0.25, 0.0724], ["Cu", "2b", 0.25, 0.75, 0.4207]], "relaxed_in": "r²SCAN", "before_relaxation": {"source": "a calculated one from the Alexandria database", "space_group": "Pmmn", "origin_choice": 2, "cell": {"a": 2.502, "b": 4.142, "c": 4.375}, "sites": [["Ni", "2a", 0.25, 0.25, 0.0762], ["Cu", "2b", 0.25, 0.75, 0.4171]]}}, "notes_on_the_results": {"notes": ["Another structure of this formula, one from the Materials Project in space group R-3m, lies 23 meV per atom below the crystal. That structure has a formation energy of 0.039 eV per atom and 10.9 Å³ per atom, and is listed with 2 atoms in its primitive cell. On its own mesh of k-points, that structure's gap is zero in r²SCAN.", "The magnetic order is undecided, since the lowest states are too close to rank with confidence."]}, "run_times": {"relaxation_and_ground_state": ["The learned potential PET-OMat, first guess at the structure, which DFT may not use (4 atoms): 11 s on 4 vCPUs (AMD EPYC).", "r²SCAN single point, 6 runs: from 8 s (4 atoms, 192 k-points, spin-polarised) to 24 s (8 atoms, 504 k-points, spin-polarised, light settings) on 4 vCPUs (AMD EPYC), summing to 73 s.", "r²SCAN single point, 2 runs (8 atoms, spin-polarised): 11 s (512 k-points, light settings) and 29 s (2,400 k-points) on 16 vCPUs (AMD EPYC).", "r²SCAN relaxation, 4 runs (spin-polarised): from 16 s (4 atoms, 840 k-points, 6 steps) to 52 s (4 atoms, 4,598 k-points, 6 steps) on 16 vCPUs (AMD EPYC), summing to 2.4 min.", "r²SCAN single point, 2 runs (spin-polarised, light settings): 64 s (8 atoms, 504 k-points) and 3.1 min (4 atoms, 1,008 k-points) on 4 vCPUs (AMD EPYC).", "r²SCAN single point, 6 runs (spin-polarised, light settings): from 10 s (8 atoms, 504 k-points) to 40 s (16 atoms, 256 k-points) on 16 vCPUs (AMD EPYC), summing to 2.2 min.", "r²SCAN single point with band energies (4 atoms, 4,800 k-points, bands at 750 k-points, spin-polarised): 20 s on 16 vCPUs (AMD EPYC).", "Together these used 1.9 vCPU-hours."]}}